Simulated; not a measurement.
{"formula": "SrCaCuTe3", "space_group": "Cmcm", "property": "relaxed structure and formation energy", "method": {"name": "r²SCAN+rVV10", "program": "dft"}, "notes": ["A learned potential took the relaxation's first steps, and DFT finished it. No distortion of lower symmetry was looked for, except any that an order of spins or orbitals brings, so the crystal may be unstable against one.", "The values with spin–orbit coupling rest on a further run, with no atom moved. All the others leave it out.", "The hull is built from a list of measured and predicted phases of these elements, in the same method. Most of those were relaxed by a learned potential and then loosely by DFT, which in a few left the potential's cell as it was.", "In our tests the cohesive energies of 22 transition metals missed by 0.4 eV per atom on average, and a compound carries its elements' errors in proportion.", "The states at the Fermi level are averaged over about 0.1 eV.", "A label such as Te1 counts that element's sites, in the structure's order.", "Our list of phases has no other structure of this formula, so none was compared."], "values": {"formation_energy_eV_per_atom": -1.245, "energy_above_hull_meV_per_atom": 101, "cohesive_energy_eV_per_atom": 3.88, "band_gap_eV": 0.0, "states_at_fermi_level_per_eV_per_atom": 0.54, "unenhanced_sommerfeld_coefficient_mJ_per_K2_per_mol_of_atoms": 1.27, "density_g_per_cm3": 5.33, "volume_Å3_per_atom": 29.79, "magnetic_order": "none", "formation_energy_with_spin_orbit_eV_per_atom": -1.246, "band_gap_with_spin_orbit_eV": 0.0, "states_at_fermi_level_with_spin_orbit_per_eV_per_atom": 0.51, "dimensions_of_bonding": 3, "is_polar": false, "nearest_neighbours_Å": {"Cu–Te": 2.62, "Ca–Te": 3.08, "Sr–Te": 3.33}, "neighbours": {"Sr": "8 Te (4 at 3.33, 2 at 3.36 and 2 at 4.03 Å) and 3 Cu (2 at 3.71 and 1 at 4.02 Å) [1 more Te at 4.46 Å]", "Ca": "6 Te (2 at 3.08 and 4 at 3.13 Å) [CaTe₆ octahedron]", "Cu": "4 Te (2 at 2.62 and 2 at 2.63 Å) [CuTe₄ tetrahedron, angles 105 to 112°]", "Te1": "2 Cu at 2.62 Å (112° apart), 2 Ca at 3.08 Å and 2 Sr at 3.36 Å", "Te2": "1 Cu at 2.63 Å, 2 Ca at 3.13 Å and 3 Sr (2 at 3.33 and 1 at 4.03 Å)"}, "shortest_distances_of_other_pairs_Å": {"Ca–Cu": 3.68}, "lowest_mixture_of_other_formulas": [{"formula": "CaTe", "space_group": "Fm-3m", "share_of_atoms": 0.333, "formation_energy_eV_per_atom": -1.927, "structure_is_from": "the Materials Project"}, {"formula": "CuTe", "space_group": "Pmmn", "share_of_atoms": 0.333, "formation_energy_eV_per_atom": -0.069, "structure_is_from": "the Materials Project"}, {"formula": "SrTe", "space_group": "Fm-3m", "share_of_atoms": 0.333, "formation_energy_eV_per_atom": -2.04, "structure_is_from": "the Materials Project"}], "energy_above_that_mixture_meV_per_atom": 101}, "structure": {"cell": {"a": 4.348, "b": 14.057, "c": 11.695}, "sites": [["Sr", "4c", 0, 0.2489, 0.25], ["Ca", "4a", 0, 0, 0], ["Cu", "4c", 0, 0.5351, 0.25], ["Te", "4c", 0, 0.9315, 0.25], ["Te", "8f", 0, 0.3514, 0.5715]], "relaxed_in": "r²SCAN+rVV10", "before_relaxation": {"source": "a calculated one from the Alexandria database", "space_group": "Cmcm", "cell": {"a": 4.385, "b": 14.184, "c": 11.851}, "sites": [["Sr", "4c", 0, 0.247, 0.25], ["Ca", "4a", 0, 0, 0], ["Cu", "4c", 0, 0.5352, 0.25], ["Te", "4c", 0, 0.9311, 0.25], ["Te", "8f", 0, 0.3513, 0.5716]]}}, "notes_on_the_results": {"notes": ["Through its 8 Te, Sr shares faces with 2 Sr, edges with 4 Sr, 6 Ca and 3 Cu, and corners with 4 Ca and 4 Cu. Through its 6 Te, Ca shares edges with 6 Sr, 2 Ca and 4 Cu, and corners with 4 Sr and 2 Ca (Ca–Te–Ca 144°). Through its 4 Te, Cu shares edges with 3 Sr and 4 Ca, and corners with 4 Sr and 2 Cu (Cu–Te–Cu 112°).", "The formation energy is relative to fcc Sr (ferromagnetic in r²SCAN+rVV10, unlike the real metal; the moments lower that metal by about 8 meV per Sr atom), fcc Ca, fcc Cu and trigonal Te.", "No lower state came from starting with parallel or opposed spins."], "on_the_method": {"known_error": "On compounds with a large volume per atom in our tests, it missed measured formation enthalpies by 0.06 eV per atom and volumes by 1.7% on average. Its competing phases and elements may have used any of our builds. Put on one zero, their energies agreed within 0.13 meV per atom in nine of ten, but about one magnetic run in fifty ended in another state."}}, "run_times": {"relaxation_and_ground_state": ["The learned potential PET-MAD, first guess at the structure, which DFT may not use (12 atoms): 13 s on 4 vCPUs (AMD EPYC).", "r²SCAN+rVV10 single point, 2 runs (12 atoms): 28 s (96 k-points, light settings) and 32 s (24 k-points, spin-polarised) on 4 vCPUs (Intel Xeon).", "r²SCAN+rVV10 single point, 9 runs: from 7 s (12 atoms, 96 k-points, spin-polarised, light settings) to 44 s (24 atoms, 48 k-points, spin-polarised, light settings) on 16 vCPUs, summing to 3.0 min.", "r²SCAN+rVV10 relaxation (12 atoms, 108 k-points, 5 steps): 16 s on 16 vCPUs (Intel Xeon).", "r²SCAN+rVV10 single point with band energies (12 atoms, 144 k-points, bands at 140 k-points): 13 s on 16 vCPUs (AMD EPYC).", "r²SCAN+rVV10 single point with density of states (12 atoms, 81 k-points, 648-point k-mesh for the density of states): 25 s on 16 vCPUs (Intel Xeon).", "r²SCAN+rVV10+SOC single point with density of states (12 atoms, 81 k-points, 648-point k-mesh for the density of states): 1.7 min on 16 vCPUs (Intel Xeon).", "Together these used 94 vCPU-minutes."]}}